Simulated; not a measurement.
{"material": "amorphous La₆₃Al₁₉Hf₉Y₉ oxynitride with 32% N", "nominal_atomic_percent": {"Al": 8.15, "Hf": 3.86, "La": 27.02, "N": 18.28, "O": 38.84, "Y": 3.86}, "how_its_cells_were_made": "The learned potential PET-MAD-S 1.6 cooled 6 melts of about 98 atoms (starting temperature 3900 to 4200 K) at 87 to 93 K/ps, with its pressure corrected to DFT's, to 45% of their starting temperature, and then to 300 K in a few ps. VASP, in r²SCAN+rVV10 without spin, then relaxed each glass's atoms and volume at 0 K. Springs kept the hot anions from pairing. So fast a quench leaves more disorder than a real glass has, and the composition may really crystallise or unmix.", "cell": "Number 1 of 6. One cell's values scatter about the glass's.", "atoms_in_the_cell": {"Al": 8, "Hf": 4, "La": 26, "N": 18, "O": 38, "Y": 4}, "structure": {"method": "A learned potential's quench, last relaxed in r²SCAN+rVV10 by our DFT code.", "cubic_cell_side_angstrom": 11.677, "positions_angstrom": {"Al": [[8.39, 3.17, 7.96], [9.97, 5.08, 8.5], [0.93, 2.34, 4.57], [5.13, 2.76, 1.37], [4.25, 10.62, 6.08], [2.16, 3.3, 2.02], [7.57, 6.69, 7.48], [7.71, 3.81, 2.5]], "Hf": [[7.26, 9.76, 8.39], [1.93, 9.05, 8.32], [5.87, 4.63, 7.36], [6.19, 5.35, 4.27]], "La": [[10.68, 10.74, 6.89], [9.7, 4.8, 5.25], [4.43, 10.77, 9.92], [0.89, 5.88, 3.09], [2.29, 1.05, 7.4], [3.61, 7.35, 5.31], [4.43, 9.2, 2.44], [1.69, 8.35, 0.42], [7.52, 1.05, 10.33], [7.01, 0.31, 2.09], [2.37, 0.79, 0.6], [7.04, 8.71, 5.01], [10.38, 10.73, 0.39], [1.41, 11.02, 3.77], [0.49, 5.22, 11.02], [7.47, 4.77, 10.72], [4.29, 5.84, 1.47], [11.42, 2.02, 9.62], [10.54, 2.35, 1.74], [6.4, 1.33, 6.67], [9.3, 6.52, 1.8], [1.9, 4.89, 7.24], [4.37, 6.96, 9.68], [9.68, 1.19, 4.71], [4.12, 3.25, 10.11], [7.08, 8.9, 0.1]], "N": [[2.59, 7.33, 7.62], [11.57, 8.93, 7.88], [3.41, 3.01, 0.71], [10.92, 11.27, 2.74], [8.11, 5.24, 3.64], [1.86, 1.76, 3.02], [3.12, 10.52, 7.53], [8.41, 8.32, 7.42], [8.6, 10.12, 9.9], [5.29, 7.06, 3.52], [8.74, 1.81, 6.75], [6.56, 2.99, 8.5], [6.26, 6.46, 6.13], [8.45, 5.0, 7.39], [11.04, 3.19, 4.12], [5.86, 4.08, 2.44], [9.58, 3.43, 9.39], [5.54, 3.64, 5.58]], "O": [[8.85, 4.13, 1.13], [8.26, 2.19, 3.09], [6.54, 6.17, 8.87], [6.16, 2.45, 11.63], [2.44, 6.26, 11.18], [11.53, 9.1, 10.91], [6.06, 11.16, 0.02], [8.88, 10.48, 5.02], [6.29, 11.62, 8.64], [0.31, 0.34, 8.27], [4.77, 8.06, 0.42], [11.58, 6.71, 1.09], [0.48, 0.79, 5.46], [2.17, 2.95, 5.73], [4.18, 0.7, 5.65], [2.5, 7.47, 2.57], [1.53, 6.27, 5.27], [10.49, 7.02, 4.19], [0.66, 3.96, 1.33], [5.93, 8.9, 9.5], [2.46, 10.4, 1.58], [2.83, 9.06, 10.1], [7.81, 6.76, 0.11], [5.97, 10.18, 6.4], [8.85, 0.84, 0.53], [9.13, 8.95, 1.6], [3.68, 9.63, 4.73], [6.6, 9.88, 2.91], [11.21, 5.5, 7.27], [3.15, 1.05, 9.87], [5.16, 5.15, 11.03], [5.02, 1.37, 2.52], [0.13, 1.11, 0.05], [0.07, 9.48, 5.06], [4.07, 4.78, 8.22], [2.87, 4.47, 3.14], [10.24, 6.19, 9.83], [1.41, 3.6, 9.23]], "Y": [[10.1, 8.35, 9.43], [4.02, 2.58, 4.26], [10.08, 9.44, 3.59], [11.63, 7.51, 6.13]]}}, "density": {"method": "The volume that VASP's r²SCAN+rVV10 gave after the learned potential's quench.", "known_error": "It was 4% from the measured density (root mean square) in 45 oxide glasses and dense films.", "g_per_cm3": 6.0}, "thermal_conductivity": {"method": "Calculated by the harmonic theory of Allen and Feldman, in r²SCAN+rVV10 without spin, by our plane-wave PAW DFT code. That relaxed the cell's atoms again at its volume, to 0.003 eV/Å, and found its force constants by perturbation theory, at 500 eV and Γ. They were interpolated to 4×4×4 wavevectors, with the long-ranged forces of the Born charges. A mode's diffusivity sums its couplings to the others by the heat flux, and we gave that sum's delta function a Gaussian's standard deviation of 0.93 meV, which is four spacings of the lower half of the modes. The modes have Bose–Einstein statistics, and the structure is frozen at every temperature. Anharmonicity, the long free paths of sound waves, any electrons' heat and a film's interfaces are left out.", "known_error": "It usually reads low, and it failed its check on films. For about 55 bulk oxide glasses at room temperature, it gave a median 0.8 of the measured value, and 0.65 to 1.1 for eight in ten. About a quarter of those were measured as diffusivities, which we multiplied by our own heat capacities. For 19 oxide and nitride films the median was 0.8 too, but that range was 0.5 to 1.6, and it predicted the changes between one laboratory's films no better than assuming none. In–Zn and In–Ga–Zn oxides read 0.45 to 0.75, and no oxide of Hf or Zr could be checked. Other temperatures are nearly unchecked, and the cold values can be much lower still, as Si₃N₄'s was at 100 K.", "cautions": ["Some of these results are doubtful; see the notes after them."], "at_300_k_w_per_m_k": 0.684, "along_x_y_and_z_at_300_k_w_per_m_k": [0.663, 0.722, 0.666], "by_temperature_w_per_m_k": {"100 K": 0.395, "150 K": 0.513, "200 K": 0.593, "250 K": 0.647, "300 K": 0.684, "400 K": 0.728, "500 K": 0.752, "600 K": 0.765}, "notes_on_the_results": {"cautions": ["In this cell, some interpolated modes away from Γ are imaginary, and are left out."]}}, "dielectric_response": {"method": "Perturbation theory in r²SCAN+rVV10 by our DFT code, on a shifted 2×2×2 mesh, with the ions' part from the harmonic modes at Γ. One soft mode can dominate that part in a cell.", "known_error": "These weren't themselves checked against measurements. In 356 oxide cells both constants were a median 2% above those of a method in VASP, whose static constant erred by about 25% against measured oxides. That one was 1.6 to 1.8 times too high for five of nine films with much La or Zr, and only 0.4 to 0.6 of the four highest measured constants, those of Nb₂O₅, SrTa₂O₆, LaLuO₃ and a bismuth borate.", "electronic_dielectric_constant": 4.82, "static_dielectric_constant": 22.7, "mean_born_charges_e": {"Al": 2.45, "Hf": 3.76, "La": 4.07, "N": -3.02, "O": -2.64, "Y": 3.54}}, "run_times": ["r²SCAN+rVV10 relaxation, perturbation theory with a field and Allen–Feldman sums in our DFT code (98 atoms): 582 s on 16 vCPUs (AMD EPYC)."]}